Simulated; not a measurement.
{"formula": "YV0.25Co0.75O3", "space_group": "Pnma", "property": "random alloy", "of": {"alloy": "YV1-xCoxO3", "x": 0.75}, "method": {"name": "r²SCAN+U (U = 2.3 eV on Co and 1 eV on V) on a special quasirandom cell of 80 atoms, at 0 K and without the entropy of mixing; the gap is HSE06's without spin–orbit coupling, from that cell's highest filled level to its lowest empty one", "program": "The DFT code, and icet 4.0 for the arrangement", "known_error": "In our tests on 44 magnetic insulators of 3d metals, HSE06 missed the measured gap, mostly an edge of absorption, by 0.7 eV on average, and was usually too wide."}, "notes": ["The gap is that of one small arrangement, whose outermost levels may lie on a few atoms, so it can differ in a larger cell.", "In our tests two codes' mixing energies differed by up to 1.3 meV per atom, which here would be 0.03 eV in the interaction parameter.", "HSE06 can hold up the moments of an open d shell, and open a false gap in a compound that is really a metal, or make a real gap far too wide.", "r²SCAN+U can choose the wrong magnetic order for an end member, or give one to a crystal that really has none.", "The cell holds only 4 V atoms, so it is a rough stand-in for a random alloy.", "The distances are means over each shared site's 6 nearest atoms.", "The formation energy is relative to hcp Y (ferromagnetic in r²SCAN, unlike the real metal; the moments lower that metal by about 40 meV per Y atom), Co's fitted energy, V's fitted energy and O₂'s fitted energy."], "caution": "Some of these results are doubtful; see the notes after them.", "values": {"band_gap_eV": 1.6, "mixing_energy_meV_per_atom": -31.6, "interaction_parameter_eV_per_shared_site": -0.842, "formation_energy_eV_per_atom": -2.795, "net_spin_moment_μB_per_atom": 0.18, "mean_sizes_of_spin_moments_in_atomic_spheres_μB": {"Co": 0.69, "V": 0.95}, "density_g_per_cm3": 6.01, "volume_Å3_per_atom": 10.71, "volume_above_vegards_law_percent": 2.0, "mean_nearest_neighbour_distances_Å": {"V–O": 1.95, "Co–O": 1.98}}, "structure": {"cell": {"a": 5.522, "b": 7.469, "c": 5.195}, "sites": [["Y", "4c", 0.0706, 0.25, 0.4813], [{"V": 0.25, "Co": 0.75}, "4a", 0, 0, 0], ["O", "4c", 0.467, 0.25, 0.603], ["O", "8d", 0.1984, 0.5522, 0.6927]], "relaxed_in": "r²SCAN+U", "starting_structure": "one between the relaxed YVO3 and YCoO3, both begun in the structure of YVO3, which is a measured one from the Crystallography Open Database"}, "ground_state": {"method": "r²SCAN+U", "program": "dft", "energy_above_hull_meV_per_atom": 71}, "notes_on_the_results": {"notes": ["Those differ slightly, which adds to the error of any difference between the runs, and can by itself fail a check.", "Among measured and predicted phases the hull is of Y2O3 (Ia-3), YVO4 (I4_1/amd), Co3O4 (Fd-3m) and CoO (P6_3mc), and lies 103 meV per atom below the end members in this structure, from which the mixing energy is taken.", "The cell's spins were started in the ferromagnetic order that was found for YVO3, with its ions' orbitals filled as in the end members. No other start was tried, so a lower state may exist, and a real alloy's spins may be disordered. The mixing energy is taken from each end member's own lowest state, which for YCoO3 has no moments.", "The structure is the supercell's average, in YVO3's symmetry, and the atoms lie up to 0.17 Å from its sites. A learned potential took the relaxation's first steps, and DFT finished it.", "The CoO on the hull lies 4 meV per atom below its usual form, which is in space group Fm-3m (COD 1533087)."]}, "run_times": {"this_property": ["r²SCAN+U single point, 12 runs (20 atoms): from 7 s (90 k-points, light settings) to 74 s (192 k-points, spin-polarised) on 4 vCPUs, summing to 6.8 min.", "r²SCAN+U single point, 21 runs (spin-polarised): from 14 s (20 atoms, 90 k-points, light settings) to 2.0 min (40 atoms, 48 k-points, light settings) on 16 vCPUs, summing to 20 min.", "r²SCAN+U search for the lowest filling of the orbitals, 4 runs (20 atoms, 18 k-points, spin-polarised, light settings): 43 s to 18 min each on 4 vCPUs, summing to 37 min.", "r²SCAN+U relaxation, 2 runs (20 atoms, spin-polarised): 73 s (90 k-points, 4 steps) and 84 s (36 k-points, 8 steps) on 4 vCPUs.", "r²SCAN+U relaxation (40 atoms, 24 k-points, spin-polarised, 5 steps): 6 s on one H100 GPU.", "r²SCAN+U single point with band energies (20 atoms, 200 k-points, bands at 118 k-points, spin-polarised): 41 s on 16 vCPUs (AMD EPYC).", "r²SCAN+U single point with band energies (20 atoms, 200 k-points, bands at 24 k-points, spin-polarised): 64 s on 4 vCPUs (Intel Xeon Platinum 8375C).", "The learned potential PET-OMat, first guess at the structure, which DFT may not use (20 atoms): 12 s on 4 vCPUs (AMD EPYC).", "r²SCAN+U single point, 10 runs (20 atoms): from 10 s (54 k-points, light settings) to 33 s (36 k-points, spin-polarised) on 4 vCPUs (AMD EPYC), summing to 4.4 min.", "r²SCAN+U single point, 8 runs (spin-polarised): from 10 s (20 atoms, 108 k-points, light settings) to 12 min (80 atoms, 48 k-points) on 16 vCPUs (AMD EPYC), summing to 14 min.", "r²SCAN+U relaxation, 4 runs: from 16 s (20 atoms, 200 k-points, 5 steps) to 16 min (80 atoms, 48 k-points, spin-polarised, 8 steps) on 16 vCPUs (AMD EPYC), summing to 17 min.", "r²SCAN+U single point with band energies, 4 runs: from 12 s (20 atoms, 200 k-points, bands at 81 k-points) to 24 min (80 atoms, 48 k-points, bands at 125 k-points, spin-polarised) on 16 vCPUs (AMD EPYC), summing to 47 min.", "r²SCAN+U single point with band energies (20 atoms, 200 k-points, bands at 7 k-points): 23 s on 4 vCPUs (AMD EPYC).", "The learned potential PET-OMat, relaxations of the shaken end members, with the choice of their supercell (80 atoms): 40 s on 4 vCPUs (AMD EPYC).", "icet and the learned potential PET-OMat, search for a special quasirandom structure, and its relaxation to start DFT from (80 atoms): 44 s on 4 vCPUs (AMD EPYC).", "r²SCAN+U relaxation, with its SCF unconverged, 2 runs (80 atoms, 3×3×3 k-mesh, spin-polarised): 32 to 36 min each on 16 vCPUs (AMD EPYC).", "r²SCAN+U relaxation, unconverged (80 atoms, 3×3×3 k-mesh, spin-polarised, 6 steps): 7.4 h on 32 vCPUs (AMD EPYC).", "r²SCAN+U relaxation, unconverged (80 atoms, 3×3×3 k-mesh, spin-polarised, 6 steps): 35 min on 16 vCPUs (AMD EPYC).", "r²SCAN+U relaxation (80 atoms, 3×3×3 k-mesh, spin-polarised, 5 steps): 2.5 h on 32 vCPUs (AMD EPYC).", "HSE06 single point with band energies (80 atoms, 8 k-points, bands at 3 k-points, spin-polarised): 9.3 min on 32 vCPUs (AMD EPYC).", "Together these used 379 vCPU-hours and 6 s of an H100.", "Its runs, timed or not, include those on its pure end members."]}}